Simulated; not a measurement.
{"material": "amorphous SiO₂/largely crystalline HfO₂ with an oxide layer of 50% Ag and 50% Lu, at 10.9×10¹⁴ cations/cm²", "family": "thinner and thicker dipole layers between amorphous silica and largely crystalline hafnia", "design": {"dopant": "Lu", "codopant": "Ag", "share": 50, "cations": 12}, "added_cations_1e14_per_cm2": {"Ag": 5.44, "Lu": 5.44}, "method": "Learned potentials made this structure. NEP89 quenched the two films, and PET-MAD relaxed them, and then, with every mass set to 25 u, melted the middle of the stack at 5000 K, held it at 3200 K for 4.5 ps, cooled it to 1400 K in 9 ps and then to 100 K, and relaxed it. r²SCAN at 500 eV (PAW, Γ point, dipole correction) then relaxed it for up to 12 steps, towards 0.12 eV/Å. Atoms tagged 0 stayed where the potentials put them, and those tagged 2 moved as one body. The undoped stacks' and crystalline oxides' values were calculated beforehand in the DFT code, with the same PAW files. A threshold shift is the vacuum step of a blank, which is the same stack with a layer of HfO₂, less this stack's. The blank's layer has as many cations as this one. What HSE06 adds to the blank is taken from a blank with eight. No cell was tested for whether bonds still join the silica to the hafnia.", "check_against_measurements": "At this dose the method failed its check. With La, Al and Y, mean shifts from the blank were 0.37 V off, where predicting no shift gives 0.29, though the three came out in the measured order. From the stack with no layer, which wasn't the check's zero, they were 0.20 V off. The measured values were interpolated or scaled from other doses, and the other elements and quantities are unchecked at this one. No measured shift was compared for Ag. No measured shift was compared for Lu.", "limits": "There is no silicon channel, gate metal or fixed charge, and the layer was put at the interface by hand. The potentials have no explicit long-range electrostatics. PET-MAD's energies favour large dipoles more than r²SCAN's do, so it probably exaggerates differences between layers. The slab's free faces can set its gap. The melt's height is fixed by an assumed volume for each oxide, which the added thickness mostly repeats.", "note": "This is one small glass. Its step scatters from glass to glass by 0.6 to 1.2 V, depending on the layer, so only the mean of many is a prediction. A state's shares are as the DFT code divides it among the atoms, and another division would give other shares.", "zero_of_the_shifts": "The blank only adds HfO₂ to HfO₂, which should shift nothing, yet its vacuum step lies 0.41 ± 0.05 V from that of the stack with no layer, for an unknown cause. So the zero of these shifts is unsure by about that much, and those from the blank were mostly more negative than the measured ones.", "threshold_shift_of_all_cells_V": {"mean": -1.001, "standard_error": 0.092, "cells": 122, "mean_from_the_stack_with_no_layer": -0.573}, "r2SCAN": {"vacuum_step_hafnia_less_silica_eV": -1.544, "slab_gap_eV": 0.697, "highest_filled_state_shares": {"Si": 0.01, "O": 0.34, "Hf": 0.02, "Ag": 0.62, "Lu": 0.01}, "lowest_empty_state_shares": {"Si": 0.01, "O": 0.31, "Hf": 0.02, "Ag": 0.65, "Lu": 0.01}, "threshold_shift_V": -0.119, "largest_force_left_eV_per_angstrom": 0.098, "dopants": {"Ag": {"effective_coordination_number": 2.46, "oxygen_bond_angstrom": 2.237, "share_of_its_oxygens_on_Si": 0.36, "share_of_its_oxygens_on_Hf": 0.64}, "Lu": {"effective_coordination_number": 5.55, "oxygen_bond_angstrom": 2.208, "share_of_its_oxygens_on_Si": 0.5, "share_of_its_oxygens_on_Hf": 0.67}}, "Si_O_Si_bridges": 40, "oxygens_on_one_Si": 16, "O_O_bonds": 0}, "structure_from_the_learned_potentials": {"cell_angstrom": [10.5, 10.5, 30.0], "elements": "Si O O Si O O O O O O O O O O Si O O O O Si O Si O Si O O O Si O O Si O Si Si O O O O O Si O O Si Si Si Si Si O O O O O O Si Si O O O Si Si Si Si O O O O O O Si Si O O O O O Hf O O Hf Hf O O O Hf Hf O Hf O Hf O O Hf O O O O O O O O O O Hf Hf O Hf O Hf Hf Hf O O Hf O O O O O O O O Hf O O O O O O Hf O O Hf O Hf Hf O Hf O Hf Hf Hf O O O O O Ag O Lu O Ag O Ag Lu Ag O O O O Lu Lu Ag Ag O Lu O O Lu", "tags": "011000001100101101111111010100100110011011101011111001101100001100000110122221121212221222111222221221211121111121112211121121211222111122212122111111111111111111111111", "positions_angstrom": [[5.218, 5.362, 8.053], [3.119, 6.904, 10.489], [8.44, 4.247, 10.006], [4.324, 3.213, 6.164], [1.137, 1.319, 5.979], [6.629, 0.207, 6.182], [0.399, 10.289, 8.134], [4.559, 6.758, 7.494], [2.921, 4.303, 10.005], [3.285, 9.972, 13.644], [2.836, 3.386, 5.522], [2.194, 7.564, 6.709], [1.084, 8.39, 9.865], [7.838, 1.337, 8.299], [1.557, 3.7, 9.338], [10.215, 6.792, 12.721], [4.456, 1.588, 6.292], [9.252, 9.255, 10.037], [5.641, 9.313, 15.231], [9.012, 10.347, 17.638], [5.231, 5.462, 9.654], [2.673, 8.399, 10.084], [3.1, 9.554, 11.125], [6.379, 1.328, 11.975], [0.028, 6.51, 5.561], [8.736, 1.831, 15.319], [10.154, 7.907, 7.715], [8.668, 6.734, 12.839], [5.563, 3.87, 5.288], [4.366, 4.037, 7.586], [0.536, 2.604, 11.904], [4.326, 9.26, 6.341], [7.028, 4.199, 5.989], [9.398, 5.309, 9.201], [7.93, 7.082, 14.254], [3.38, 8.829, 8.706], [7.637, 2.713, 6.198], [8.695, 6.748, 9.574], [1.647, 3.41, 12.8], [1.472, 2.885, 6.258], [6.843, 2.915, 11.842], [5.237, 8.619, 12.33], [8.077, 8.137, 10.176], [0.607, 7.782, 6.391], [3.886, 5.475, 10.637], [0.201, 0.11, 6.512], [5.336, 7.898, 16.008], [7.862, 5.289, 12.404], [0.77, 1.101, 12.485], [7.166, 0.611, 13.165], [7.794, 7.749, 11.748], [1.792, 2.91, 7.85], [9.182, 0.542, 6.201], [8.143, 3.88, 11.577], [6.712, 0.157, 9.061], [9.522, 5.233, 7.611], [6.734, 0.711, 10.542], [0.957, 2.565, 10.327], [10.381, 8.952, 8.947], [7.81, 1.194, 6.697], [5.103, 0.162, 6.734], [3.623, 8.076, 7.28], [0.471, 4.944, 9.52], [6.966, 8.987, 9.278], [5.194, 0.178, 8.341], [0.514, 9.245, 5.677], [6.644, 5.122, 7.284], [0.252, 3.848, 5.785], [9.777, 5.136, 6.024], [4.183, 9.791, 12.307], [9.508, 3.16, 12.104], [8.309, 4.967, 5.302], [3.537, 5.037, 21.031], [5.308, 8.46, 22.888], [5.309, 5.741, 22.703], [1.811, 6.995, 24.285], [1.81, 5.742, 22.703], [10.376, 7.015, 16.645], [8.771, 5.741, 20.365], [5.306, 1.74, 24.277], [0.033, 9.759, 21.123], [3.556, 0.447, 24.641], [4.959, 2.186, 19.571], [7.057, 9.578, 23.174], [0.058, 4.333, 23.191], [1.805, 3.215, 22.895], [5.478, 0.534, 20.508], [7.054, 2.887, 24.711], [8.804, 1.74, 24.279], [8.807, 3.218, 22.898], [0.025, 4.507, 21.044], [1.661, 5.912, 20.548], [8.456, 4.851, 16.058], [7.057, 8.142, 24.707], [1.801, 0.492, 22.69], [8.812, 5.746, 22.709], [8.804, 0.493, 22.69], [1.81, 8.462, 22.887], [1.839, 1.963, 19.236], [0.055, 2.887, 24.712], [5.306, 0.489, 22.689], [6.534, 7.537, 17.063], [3.557, 4.33, 23.184], [1.608, 0.49, 20.578], [9.268, 1.288, 18.407], [6.917, 8.266, 19.164], [3.559, 8.143, 24.706], [0.199, 3.189, 19.365], [3.815, 10.296, 15.667], [8.458, 6.722, 16.368], [5.645, 9.88, 18.907], [1.497, 9.818, 18.979], [5.308, 6.994, 24.286], [7.106, 9.689, 21.038], [3.375, 0.281, 17.526], [5.555, 4.836, 18.847], [7.054, 0.445, 24.646], [3.561, 5.698, 24.658], [5.02, 7.5, 19.587], [10.379, 1.771, 20.809], [5.113, 6.668, 14.961], [3.558, 9.578, 23.17], [7.009, 4.48, 21.017], [4.854, 1.435, 15.213], [7.058, 5.699, 24.664], [1.452, 4.729, 18.964], [8.808, 8.465, 22.896], [10.372, 6.962, 20.406], [8.863, 0.419, 20.585], [5.308, 3.214, 22.892], [0.066, 5.699, 24.667], [1.804, 1.74, 24.278], [3.556, 10.133, 20.888], [5.382, 5.834, 20.586], [6.686, 3.202, 19.252], [0.306, 3.008, 17.241], [0.059, 9.58, 23.172], [0.053, 0.445, 24.647], [8.81, 6.997, 24.292], [8.807, 3.051, 16.768], [7.057, 4.332, 23.189], [8.764, 4.028, 19.02], [3.555, 2.888, 24.707], [0.062, 8.143, 24.705], [2.2, 7.295, 19.228], [8.477, 6.843, 18.51], [4.37, 2.496, 17.22], [7.283, 1.688, 20.503], [6.904, 0.754, 15.307], [4.45, 5.39, 12.131], [1.134, 5.14, 16.443], [3.91, 8.315, 16.698], [1.143, 5.408, 13.497], [1.322, 0.962, 17.329], [3.698, 4.854, 15.395], [7.738, 10.021, 16.78], [2.094, 0.998, 15.357], [4.757, 0.916, 12.168], [10.385, 9.848, 16.987], [2.604, 1.576, 13.495], [0.218, 8.069, 18.558], [9.302, 0.334, 12.942], [3.484, 4.879, 18.169], [6.938, 2.542, 17.377], [3.567, 8.947, 18.789], [7.2, 6.99, 20.717], [8.794, 9.432, 19.04], [5.809, 6.767, 12.998]]}, "structure_after_r2SCAN": {"cell_angstrom": [10.5, 10.5, 30.0], "elements": "Si O O Si O O O O O O O O O O Si O O O O Si O Si O Si O O O Si O O Si O Si Si O O O O O Si O O Si Si Si Si Si O O O O O O Si Si O O O Si Si Si Si O O O O O O Si Si O O O O O Hf O O Hf Hf O O O Hf Hf O Hf O Hf O O Hf O O O O O O O O O O Hf Hf O Hf O Hf Hf Hf O O Hf O O O O O O O O Hf O O O O O O Hf O O Hf O Hf Hf O Hf O Hf Hf Hf O O O O O Ag O Lu O Ag O Ag Lu Ag O O O O Lu Lu Ag Ag O Lu O O Lu", "tags": "011000001100101101111111010100100110011011101011111001101100001100000110122221121212221222111222221221211121111121112211121121211222111122212122111111111111111111111111", "positions_angstrom": [[5.218, 5.362, 8.053], [3.124, 6.928, 10.506], [8.386, 4.275, 9.954], [4.324, 3.213, 6.164], [1.137, 1.319, 5.979], [6.629, 0.207, 6.182], [0.399, 10.289, 8.134], [4.559, 6.758, 7.494], [2.891, 4.322, 9.977], [3.067, 10.111, 13.523], [2.836, 3.386, 5.522], [2.194, 7.564, 6.709], [1.06, 8.331, 9.851], [7.838, 1.337, 8.299], [1.528, 3.712, 9.32], [10.029, 6.982, 12.912], [4.456, 1.588, 6.292], [9.248, 9.266, 10.03], [5.223, 9.457, 15.221], [8.556, 10.437, 17.536], [5.217, 5.467, 9.655], [2.644, 8.404, 10.061], [2.999, 9.624, 11.041], [6.276, 1.394, 11.938], [0.028, 6.51, 5.561], [8.343, 1.924, 15.293], [10.154, 7.907, 7.715], [8.478, 6.796, 12.835], [5.563, 3.87, 5.288], [4.366, 4.037, 7.586], [0.445, 2.629, 11.85], [4.326, 9.26, 6.341], [7.028, 4.199, 5.989], [9.38, 5.33, 9.192], [7.616, 7.123, 14.198], [3.38, 8.829, 8.706], [7.637, 2.713, 6.198], [8.697, 6.77, 9.584], [1.524, 3.534, 12.744], [1.472, 2.885, 6.258], [6.749, 2.975, 11.742], [5.094, 8.759, 12.329], [8.059, 8.168, 10.143], [0.607, 7.782, 6.391], [3.858, 5.478, 10.613], [0.201, 0.11, 6.512], [4.958, 8.015, 15.941], [7.829, 5.318, 12.36], [0.71, 1.185, 12.492], [6.966, 0.77, 13.22], [7.679, 7.784, 11.7], [1.792, 2.91, 7.85], [9.182, 0.542, 6.201], [8.063, 3.916, 11.515], [6.706, 0.176, 9.061], [9.522, 5.233, 7.611], [6.695, 0.692, 10.559], [0.913, 2.578, 10.296], [10.381, 8.952, 8.947], [7.81, 1.194, 6.697], [5.103, 0.162, 6.734], [3.623, 8.076, 7.28], [0.447, 4.963, 9.54], [6.968, 9.008, 9.233], [5.194, 0.178, 8.341], [0.514, 9.245, 5.677], [6.644, 5.122, 7.284], [0.252, 3.848, 5.785], [9.777, 5.136, 6.024], [4.032, 9.924, 12.234], [9.421, 3.19, 12.057], [8.309, 4.967, 5.302], [3.05, 5.052, 20.906], [4.817, 8.469, 22.781], [4.818, 5.75, 22.596], [1.32, 7.004, 24.178], [1.319, 5.751, 22.596], [9.943, 7.104, 16.628], [8.284, 5.769, 20.277], [4.815, 1.749, 24.17], [-0.448, 9.773, 21.0], [3.065, 0.456, 24.534], [4.474, 2.224, 19.491], [6.566, 9.587, 23.066], [-0.433, 4.342, 23.084], [1.314, 3.224, 22.788], [5.001, 0.561, 20.41], [6.563, 2.896, 24.604], [8.314, 1.749, 24.172], [8.316, 3.227, 22.791], [-0.444, 4.519, 20.926], [1.164, 5.95, 20.467], [8.007, 4.945, 16.013], [6.566, 8.151, 24.6], [1.31, 0.5, 22.583], [8.321, 5.755, 22.602], [8.313, 0.502, 22.583], [1.319, 8.471, 22.78], [1.376, 2.012, 19.156], [-0.436, 2.896, 24.605], [4.815, 0.498, 22.582], [6.142, 7.646, 16.992], [3.066, 4.339, 23.076], [1.134, 0.515, 20.476], [8.848, 1.377, 18.314], [6.453, 8.314, 19.132], [3.068, 8.152, 24.599], [-0.274, 3.203, 19.291], [3.326, 10.291, 15.585], [8.039, 6.814, 16.31], [5.164, 9.907, 18.819], [1.029, 9.874, 18.864], [4.818, 7.003, 24.179], [6.631, 9.701, 20.925], [2.921, 0.29, 17.441], [5.054, 4.854, 18.718], [6.563, 0.454, 24.539], [3.07, 5.707, 24.551], [4.558, 7.51, 19.472], [9.91, 1.796, 20.732], [4.785, 6.792, 14.877], [3.068, 9.587, 23.062], [6.512, 4.489, 20.886], [4.309, 1.549, 15.11], [6.568, 5.708, 24.556], [0.968, 4.784, 18.834], [8.318, 8.474, 22.788], [9.88, 6.98, 20.36], [8.398, 0.457, 20.495], [4.817, 3.223, 22.785], [-0.425, 5.708, 24.56], [1.313, 1.749, 24.171], [3.077, 10.153, 20.773], [4.905, 5.858, 20.488], [6.205, 3.218, 19.145], [-0.12, 3.084, 17.13], [-0.432, 9.589, 23.064], [-0.438, 0.454, 24.54], [8.32, 7.006, 24.185], [8.357, 3.151, 16.732], [6.566, 4.341, 23.082], [8.289, 4.045, 18.907], [3.064, 2.897, 24.6], [-0.428, 8.152, 24.598], [1.717, 7.352, 19.2], [8.014, 6.89, 18.467], [3.898, 2.463, 17.178], [6.805, 1.702, 20.369], [6.418, 0.923, 15.27], [4.393, 5.365, 12.113], [0.48, 5.157, 16.344], [3.476, 8.311, 16.586], [0.782, 5.4, 13.233], [0.87, 1.011, 17.215], [3.141, 5.466, 15.593], [7.27, 10.158, 16.692], [1.669, 1.003, 15.25], [4.625, 1.029, 12.081], [9.915, 9.927, 16.87], [2.556, 1.77, 13.525], [-0.268, 8.144, 18.548], [9.355, 0.73, 13.646], [2.991, 4.762, 18.295], [6.471, 2.576, 17.247], [3.097, 8.969, 18.71], [6.711, 7.001, 20.657], [8.322, 9.507, 18.926], [5.623, 6.877, 12.93]]}, "run_times": ["melt and quench of 2 cells with the learned potential PET-MAD, 64 runs (168 atoms): 2,308 to 5,326 s each on 4 vCPUs (AMD EPYC, Intel Xeon).", "r²SCAN relaxation, 125 runs (168 atoms): 147 to 1,434 s each on 16 vCPUs (AMD EPYC, Intel Xeon).", "HSE06 single point, 4 runs (168 atoms): 546 to 1,213 s each on 16 vCPUs (AMD EPYC, Intel Xeon)."]}